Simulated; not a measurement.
{"material": "amorphous SiO₂/largely crystalline HfO₂ with an oxide layer of 50% Nb and 50% Tl", "family": "dipole layers between amorphous silica and largely crystalline hafnia", "design": {"dopant": "Nb", "codopant": "Tl", "share": 50}, "added_cations_1e14_per_cm2": {"Nb": 3.63, "Tl": 3.63}, "method": "Learned potentials made this structure. NEP89 quenched the two films, and PET-MAD relaxed them, and then, with every mass set to 25 u, melted the middle of the stack at 5000 K, held it at 3200 K for 4.5 ps, cooled it to 1400 K in 9 ps and then to 100 K, and relaxed it. r²SCAN at 500 eV (PAW, Γ point, dipole correction) then relaxed it for up to 12 steps, towards 0.12 eV/Å. Atoms tagged 0 stayed where the potentials put them, and those tagged 2 moved as one body. The undoped stacks' and crystalline oxides' values were calculated beforehand in the DFT code, with the same PAW files. A threshold shift is the vacuum step of a blank, which is the same stack with a layer of HfO₂, less this stack's.", "check_against_measurements": "This method missed its check: for six elements, differences between mean shifts were 0.32 V off, where 0.25 was allowed and predicting no change gives 0.44. That supports a large change's direction, and not its size. The other quantities are unchecked. No measured shift was compared for Nb. No measured shift was compared for Tl.", "limits": "There is no silicon channel, gate metal or fixed charge, and the layer was put at the interface by hand. The potentials have no explicit long-range electrostatics. PET-MAD's energies favour large dipoles more than r²SCAN's do, so it probably exaggerates differences between layers. The slab's free faces can set its gap. The melt's height is fixed by an assumed volume for each oxide, which the added thickness mostly repeats.", "note": "This is one small glass. Its step scatters from glass to glass by 0.6 to 1.2 V, depending on the layer, so only the mean of many is a prediction. A state's shares are as the DFT code divides it among the atoms, and another division would give other shares.", "zero_of_the_shifts": "The blank only adds HfO₂ to HfO₂, which should shift nothing, yet its vacuum step lies 0.26 ± 0.05 V from that of the stack with no layer, for an unknown cause. So the zero of these shifts is unsure by about that much, and those from the blank were mostly more negative than the measured ones.", "threshold_shift_of_all_cells_V": {"mean": -0.577, "standard_error": 0.077, "cells": 125, "mean_from_the_stack_with_no_layer": -0.313}, "r2SCAN": {"vacuum_step_hafnia_less_silica_eV": -0.758, "slab_gap_eV": 3.575, "highest_filled_state_shares": {"O": 0.63, "Si": 0.0, "Hf": 0.01, "Nb": 0.03, "Tl": 0.32}, "lowest_empty_state_shares": {"O": 0.31, "Si": 0.0, "Hf": 0.02, "Nb": 0.64, "Tl": 0.02}, "threshold_shift_V": -0.038, "largest_force_left_eV_per_angstrom": 0.237, "dopants": {"Nb": {"effective_coordination_number": 4.11, "oxygen_bond_angstrom": 1.887, "share_of_its_oxygens_on_Si": 0.06, "share_of_its_oxygens_on_Hf": 0.56}, "Tl": {"effective_coordination_number": 4.25, "oxygen_bond_angstrom": 2.772, "share_of_its_oxygens_on_Si": 0.27, "share_of_its_oxygens_on_Hf": 0.4}}, "Si_O_Si_bridges": 48, "oxygens_on_one_Si": 1, "O_O_bonds": 0}, "structure_from_the_learned_potentials": {"cell_angstrom": [10.5, 10.5, 29.0], "elements": "O Si O O Si O O O Si O O O Si Si O O Si O O Si Si Si O O O O O O O Si Si O O Si O Si Si O Si O O O O O O O Si O O Si O Si O Si O Si O O O Si O O O Si O O Si Si O O O O O O Hf O O Hf O Hf O Hf O O Hf O O O O O O Hf O O Hf Hf O O Hf O Hf O O O O O O Hf Hf Hf O Hf O Hf Hf O Hf O O O O Hf O O O Hf Hf O O Hf O O O Hf O O Hf O O O Hf O O O O Nb O O O O Tl Tl O O O O Tl O Nb Nb O O Tl Nb", "tags": "11101001111001111000000001101101110011010000100011111010011010010000101122212222121121212211212111112211211111222112112211221221122212111222122111111111111111111111", "positions_angstrom": [[0.44, 8.442, 12.18], [9.74, 9.458, 11.767], [5.978, 6.185, 8.883], [5.727, 4.44, 7.098], [4.156, 8.172, 11.445], [9.86, 3.636, 5.698], [4.069, 10.345, 7.436], [7.549, 7.879, 10.21], [0.717, 1.558, 11.62], [6.854, 3.893, 9.482], [5.654, 8.01, 12.119], [3.89, 1.062, 5.094], [5.192, 7.603, 5.882], [6.157, 1.183, 10.661], [0.952, 4.658, 9.739], [3.234, 5.733, 8.894], [1.63, 5.98, 9.029], [2.062, 2.992, 5.446], [9.553, 6.292, 5.856], [6.739, 4.906, 8.255], [4.602, 10.347, 5.891], [10.162, 10.208, 6.324], [0.714, 2.523, 7.634], [4.682, 3.587, 5.01], [3.867, 2.398, 7.352], [8.313, 8.975, 12.445], [2.236, 1.263, 12.092], [0.279, 1.008, 5.526], [8.941, 2.332, 8.976], [8.511, 8.654, 9.144], [3.622, 2.554, 5.733], [1.359, 7.202, 10.078], [4.852, 1.526, 11.59], [6.991, 8.709, 11.493], [6.201, 0.14, 6.059], [4.479, 6.776, 8.726], [1.343, 7.163, 11.727], [0.618, 1.4, 10.028], [4.22, 1.172, 8.378], [3.21, 0.967, 9.634], [7.399, 4.626, 5.122], [4.439, 8.884, 5.184], [8.222, 4.952, 7.569], [5.248, 6.187, 5.087], [5.684, 1.343, 9.101], [1.017, 6.368, 7.563], [5.783, 4.693, 5.505], [9.318, 7.638, 8.191], [0.565, 5.755, 12.07], [0.152, 4.472, 11.16], [3.646, 9.685, 11.621], [3.477, 0.728, 11.218], [10.193, 0.458, 12.269], [8.778, 4.847, 6.022], [6.532, 10.154, 10.946], [7.301, 9.563, 6.561], [8.658, 9.953, 5.783], [0.466, 3.109, 12.008], [2.968, 7.244, 12.102], [10.303, 7.266, 6.947], [7.435, 2.082, 11.1], [10.142, 0.188, 7.878], [4.367, 7.405, 7.252], [8.137, 3.167, 10.106], [7.586, 9.566, 8.164], [0.325, 8.695, 6.293], [10.347, 1.604, 8.645], [0.586, 2.57, 6.018], [9.069, 4.278, 10.826], [6.732, 8.081, 6.159], [9.497, 9.492, 10.156], [4.314, 7.905, 9.866], [8.758, 9.413, 21.976], [5.258, 6.69, 22.175], [1.759, 8.164, 23.561], [7.019, 0.04, 20.343], [3.5, 1.768, 23.985], [0.005, 0.328, 22.455], [5.252, 4.161, 21.978], [0.005, 5.577, 22.462], [3.712, 0.385, 16.535], [5.261, 8.164, 23.565], [3.497, 5.282, 20.333], [3.576, 2.694, 20.179], [7.006, 0.326, 22.462], [8.832, 7.772, 18.231], [7.004, 1.766, 23.99], [7.001, 2.764, 20.245], [0.008, 9.459, 23.928], [1.756, 6.69, 22.173], [3.491, 8.033, 20.085], [8.746, 3.948, 19.867], [1.755, 1.44, 22.169], [6.937, 8.023, 19.893], [8.752, 2.913, 23.566], [1.698, 9.238, 19.795], [3.531, 0.054, 20.197], [5.014, 7.989, 18.001], [7.022, 1.368, 18.793], [1.708, 7.838, 18.239], [1.753, 2.912, 23.562], [7.012, 9.46, 23.938], [1.571, 6.996, 14.303], [8.697, 5.286, 18.396], [3.508, 7.02, 23.985], [4.764, 5.664, 14.084], [5.346, 2.487, 18.32], [5.288, 3.927, 19.872], [10.342, 1.366, 18.428], [3.46, 6.558, 18.644], [0.005, 1.765, 23.986], [3.506, 5.577, 22.46], [8.757, 6.69, 22.174], [3.608, 1.324, 18.508], [1.924, 3.826, 19.938], [8.755, 1.443, 22.173], [10.462, 6.538, 18.627], [0.013, 8.054, 20.099], [3.51, 9.462, 23.936], [0.01, 7.018, 23.989], [8.59, 2.555, 18.312], [8.78, 9.153, 19.798], [5.264, 9.411, 21.98], [5.256, 1.439, 22.176], [7.036, 5.287, 20.306], [8.759, 8.164, 23.563], [7.006, 5.575, 22.463], [10.428, 5.316, 20.328], [5.25, 5.427, 18.503], [3.506, 0.326, 22.459], [6.996, 4.208, 23.939], [1.762, 9.411, 21.975], [1.654, 0.279, 18.348], [5.252, 2.914, 23.564], [8.73, 0.068, 18.301], [10.453, 0.081, 20.261], [5.224, 9.129, 19.885], [8.747, 4.163, 21.981], [7.01, 7.016, 23.99], [1.753, 4.161, 21.979], [7.071, 6.517, 18.479], [10.498, 4.208, 23.936], [3.501, 4.211, 23.936], [1.725, 5.242, 18.521], [2.264, 4.284, 15.07], [6.452, 5.323, 15.012], [7.943, 5.356, 13.995], [5.414, 10.462, 18.336], [0.17, 5.567, 16.652], [2.48, 2.965, 17.956], [8.696, 2.789, 14.805], [1.522, 9.593, 15.77], [6.384, 3.588, 15.543], [0.284, 2.579, 16.698], [0.151, 2.796, 19.796], [3.911, 8.238, 15.292], [4.235, 2.42, 14.676], [3.222, 6.018, 16.674], [1.391, 4.141, 16.676], [4.924, 9.387, 16.521], [6.848, 6.473, 16.432], [6.385, 9.831, 15.71], [9.451, 7.207, 15.0], [3.174, 6.454, 14.894]]}, "structure_after_r2SCAN": {"cell_angstrom": [10.5, 10.5, 29.0], "elements": "O Si O O Si O O O Si O O O Si Si O O Si O O Si Si Si O O O O O O O Si Si O O Si O Si Si O Si O O O O O O O Si O O Si O Si O Si O Si O O O Si O O O Si O O Si Si O O O O O O Hf O O Hf O Hf O Hf O O Hf O O O O O O Hf O O Hf Hf O O Hf O Hf O O O O O O Hf Hf Hf O Hf O Hf Hf O Hf O O O O Hf O O O Hf Hf O O Hf O O O Hf O O Hf O O O Hf O O O O Nb O O O O Tl Tl O O O O Tl O Nb Nb O O Tl Nb", "tags": "11101001111001111000000001101101110011010000100011111010011010010000101122212222121121212211212111112211211111222112112211221221122212111222122111111111111111111111", "positions_angstrom": [[0.439, 8.542, 12.109], [9.728, 9.515, 11.729], [5.982, 6.183, 8.877], [5.727, 4.44, 7.098], [4.178, 8.149, 11.426], [9.86, 3.636, 5.698], [4.069, 10.345, 7.436], [7.576, 7.858, 10.206], [0.71, 1.584, 11.602], [6.83, 3.863, 9.453], [5.677, 8.002, 12.111], [3.89, 1.062, 5.094], [5.192, 7.603, 5.882], [6.132, 1.156, 10.644], [0.925, 4.661, 9.706], [3.226, 5.754, 8.902], [1.617, 6.027, 9.084], [2.062, 2.992, 5.446], [9.553, 6.292, 5.856], [6.739, 4.906, 8.255], [4.602, 10.347, 5.891], [10.162, 10.208, 6.324], [0.714, 2.523, 7.634], [4.682, 3.587, 5.01], [3.867, 2.398, 7.352], [8.299, 9.036, 12.414], [2.219, 1.237, 12.077], [0.279, 1.008, 5.526], [8.918, 2.293, 8.954], [8.514, 8.658, 9.14], [3.622, 2.554, 5.733], [1.386, 7.17, 10.207], [4.834, 1.492, 11.585], [6.994, 8.708, 11.464], [6.201, 0.14, 6.059], [4.479, 6.776, 8.726], [1.307, 7.137, 11.952], [0.633, 1.408, 10.013], [4.22, 1.172, 8.378], [3.209, 0.944, 9.626], [7.399, 4.626, 5.122], [4.439, 8.884, 5.184], [8.222, 4.952, 7.569], [5.248, 6.187, 5.087], [5.68, 1.357, 9.085], [1.017, 6.368, 7.563], [5.783, 4.693, 5.505], [9.318, 7.638, 8.191], [0.355, 5.769, 12.012], [0.098, 4.481, 11.104], [3.629, 9.651, 11.623], [3.46, 0.688, 11.209], [10.143, 0.525, 12.242], [8.778, 4.847, 6.022], [6.495, 10.12, 10.869], [7.301, 9.563, 6.561], [8.658, 9.953, 5.783], [0.481, 3.135, 11.965], [3.06, 7.165, 12.084], [10.303, 7.266, 6.947], [7.405, 2.053, 11.087], [10.142, 0.188, 7.878], [4.367, 7.405, 7.252], [8.102, 3.124, 10.077], [7.586, 9.566, 8.164], [0.325, 8.695, 6.293], [10.347, 1.604, 8.645], [0.586, 2.57, 6.018], [9.025, 4.227, 10.787], [6.732, 8.081, 6.159], [9.461, 9.552, 10.125], [4.358, 7.931, 9.842], [8.532, 9.54, 21.634], [5.033, 6.817, 21.833], [1.534, 8.291, 23.219], [6.792, 0.176, 19.992], [3.275, 1.896, 23.643], [-0.22, 0.455, 22.113], [5.026, 4.288, 21.636], [-0.22, 5.704, 22.12], [3.454, 0.448, 16.199], [5.035, 8.291, 23.224], [3.276, 5.41, 19.986], [3.337, 2.814, 19.844], [6.781, 0.453, 22.12], [8.61, 7.908, 17.908], [6.779, 1.893, 23.648], [6.771, 2.896, 19.896], [-0.217, 9.586, 23.586], [1.531, 6.817, 21.831], [3.272, 8.159, 19.737], [8.528, 4.075, 19.534], [1.53, 1.567, 21.827], [6.713, 8.16, 19.565], [8.527, 3.04, 23.224], [1.477, 9.375, 19.462], [3.311, 0.184, 19.854], [4.812, 8.108, 17.654], [6.791, 1.506, 18.446], [1.495, 8.001, 17.881], [1.527, 3.039, 23.22], [6.786, 9.587, 23.596], [1.438, 7.031, 13.763], [8.496, 5.417, 18.068], [3.282, 7.147, 23.643], [4.627, 5.601, 13.9], [5.105, 2.613, 17.987], [5.055, 4.048, 19.531], [10.108, 1.516, 18.095], [3.25, 6.689, 18.301], [-0.221, 1.892, 23.644], [3.281, 5.704, 22.118], [8.532, 6.818, 21.832], [3.377, 1.451, 18.173], [1.704, 3.967, 19.6], [8.53, 1.57, 21.831], [10.242, 6.67, 18.299], [-0.199, 8.188, 19.756], [3.285, 9.589, 23.594], [-0.216, 7.145, 23.647], [8.369, 2.69, 17.988], [8.556, 9.293, 19.459], [5.038, 9.538, 21.638], [5.031, 1.566, 21.834], [6.811, 5.415, 19.958], [8.534, 8.291, 23.221], [6.78, 5.702, 22.121], [10.218, 5.445, 19.987], [5.026, 5.549, 18.156], [3.28, 0.453, 22.117], [6.77, 4.335, 23.598], [1.537, 9.538, 21.633], [1.423, 0.427, 18.019], [5.027, 3.041, 23.222], [8.514, 0.202, 17.955], [10.22, 0.216, 19.918], [5.003, 9.264, 19.544], [8.521, 4.29, 21.64], [6.785, 7.143, 23.648], [1.527, 4.288, 21.637], [6.86, 6.646, 18.17], [10.273, 4.335, 23.594], [3.276, 4.338, 23.594], [1.513, 5.389, 18.178], [2.066, 4.414, 14.723], [6.343, 5.292, 14.786], [7.809, 5.316, 13.735], [5.186, 10.586, 17.981], [-0.015, 5.728, 16.314], [2.28, 3.116, 17.605], [8.577, 2.794, 14.39], [1.237, 9.654, 15.606], [6.31, 3.587, 15.377], [0.069, 2.737, 16.365], [-0.066, 2.934, 19.459], [3.748, 8.275, 14.936], [4.085, 2.511, 14.455], [2.988, 6.156, 16.314], [1.193, 4.288, 16.329], [4.704, 9.493, 16.169], [6.701, 6.55, 16.117], [6.145, 9.979, 15.354], [9.2, 7.245, 14.701], [3.059, 6.502, 14.522]]}, "run_times": ["melt and quench of 2 cells with the learned potential PET-MAD, 64 runs (164 atoms): 2,164 to 11,485 s each on 4 vCPUs (AMD EPYC, Intel Xeon).", "r²SCAN relaxation, 126 runs (164 atoms): 118 to 1,470 s each on 16 vCPUs (AMD EPYC, Intel Xeon).", "HSE06 single point, 4 runs (164 atoms): 446 to 1,003 s each on 16 vCPUs (AMD EPYC, Intel Xeon)."]}